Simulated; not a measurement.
{"formula": "Na4TiS4", "space_group": "P-42_1c", "property": "band gap", "method": {"name": "HSE06, without phonons or spin–orbit coupling, but for the values that name the coupling", "program": "dft", "known_error": "In our tests on 150 semiconductors to which it gave 1 to 4 eV, HSE06 missed the measured gap by 0.3 eV on average, and was up to about 1 eV too narrow in ionic ones."}, "notes": ["HSE06's band edges were sought on its k-mesh, at points where the ground state's bands lie at or near their edges, and where its own levels pointed to a narrower gap. So a place that symmetry doesn't fix is usually taken from those bands, and is only rough.", "Coordinates of k are in the reciprocal axes of the conventional cell."], "caution": "The crystal's structure or ground state is in some doubt; see the notes after the results.", "structure": {"cell": {"a": 7.743, "c": 6.864}, "sites": [["Na", "8e", 0.0904, 0.3008, 0.4664], ["Ti", "2a", 0, 0, 0], ["S", "8e", 0.0855, 0.7698, 0.8173]], "relaxed_in": "r²SCAN", "starting_structure": "a calculated one from the Open Quantum Materials Database"}, "values": {"band_gap_eV": 3.39, "gap_type": "indirect, but nearly direct", "valence_top_at": "near k = (0.09, 0.06, 0)", "conduction_bottom_at": "Γ", "least_direct_gap_eV": 3.4, "least_direct_gap_at": "near k = (0.07, 0.03, 0)", "band_gap_with_spin_orbit_eV": 3.38}, "ground_state": {"method": "r²SCAN", "program": "dft", "energy_above_hull_meV_per_atom": 15, "band_gap_eV": 2.59, "magnetic_order": "none"}, "notes_on_the_results": {"notes": ["At their nearest, the two edges' k-points lie 0.09 Å⁻¹ apart.", "The gap with spin–orbit coupling is HSE06's, less the 0.01 eV that the coupling takes from the gap in r²SCAN on this structure.", "The remaining notes are on the crystal's structure and ground state.", "The crystal lies 15 meV per atom above another structure of this formula, one built by analogy with a form of Na₄TiO₄, in space group P-1."]}, "run_times": {"this_property": ["HSE06 single point with band energies (18 atoms, 36 k-points, bands at 6 k-points): 50 s on 16 vCPUs (Intel Xeon).", "r²SCAN+SOC single point with band energies (18 atoms, 36 k-points, with a search for the band edges over many further k-points): 27 s on 16 vCPUs (AMD EPYC).", "Together these used 21 vCPU-minutes.", "Of these, the runs added for a study of the band edges with spin–orbit coupling (methods run: r²SCAN+SOC) used 7.2 vCPU-minutes.", "A calculation may also rest on runs that weren't added for it."]}}